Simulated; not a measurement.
{"material": "amorphous SiO₂/largely crystalline HfO₂ with an oxide layer of 50% C and 50% Y", "family": "dipole layers between amorphous silica and largely crystalline hafnia", "design": {"dopant": "Y", "codopant": "C", "share": 50}, "added_cations_1e14_per_cm2": {"C": 3.63, "Y": 3.63}, "method": "Learned potentials made this structure. NEP89 quenched the two films, and PET-MAD relaxed them, and then, with every mass set to 25 u, melted the middle of the stack at 5000 K, held it at 3200 K for 4.5 ps, cooled it to 1400 K in 9 ps and then to 100 K, and relaxed it. r²SCAN at 500 eV (PAW, Γ point, dipole correction) then relaxed it for up to 12 steps, towards 0.12 eV/Å. Atoms tagged 0 stayed where the potentials put them, and those tagged 2 moved as one body. The undoped stacks' and crystalline oxides' values were calculated beforehand in the DFT code, with the same PAW files. A threshold shift is the vacuum step of a blank, which is the same stack with a layer of HfO₂, less this stack's. In trials with C alone, no chain of bonds joined the silica to the hafnia in 12 of 16 cells. The shift of such a cell is that of two separate faces with the oxide between them, and not of a bonded gate stack. About half of the carbon was free CO₂.", "check_against_measurements": "This method missed its check: for six elements, differences between mean shifts were 0.32 V off, where 0.25 was allowed and predicting no change gives 0.44. That supports a large change's direction, and not its size. The other quantities are unchecked. No measured shift was compared for C. Measured with Y alone, in other stacks: −0.14 V for 0.1 nm of its oxide, and −0.22 V for 0.7 nm (Zheng et al., IEEE Transactions on Electron Devices, 2022).", "limits": "There is no silicon channel, gate metal or fixed charge, and the layer was put at the interface by hand. The potentials have no explicit long-range electrostatics. PET-MAD's energies favour large dipoles more than r²SCAN's do, so it probably exaggerates differences between layers. The slab's free faces can set its gap. The melt's height is fixed by an assumed volume for each oxide, which the added thickness mostly repeats.", "note": "This is one small glass. Its step scatters from glass to glass by 0.6 to 1.2 V, depending on the layer, so only the mean of many is a prediction. A state's shares are as the DFT code divides it among the atoms, and another division would give other shares.", "zero_of_the_shifts": "The blank only adds HfO₂ to HfO₂, which should shift nothing, yet its vacuum step lies 0.26 ± 0.05 V from that of the stack with no layer, for an unknown cause. So the zero of these shifts is unsure by about that much, and those from the blank were mostly more negative than the measured ones.", "threshold_shift_of_all_cells_V": {"mean": -0.481, "standard_error": 0.088, "cells": 124, "mean_from_the_stack_with_no_layer": -0.215}, "r2SCAN": {"vacuum_step_hafnia_less_silica_eV": -0.758, "slab_gap_eV": 4.484, "highest_filled_state_shares": {"Si": 0.0, "O": 0.95, "Hf": 0.05, "C": 0.0, "Y": 0.0}, "lowest_empty_state_shares": {"Si": 0.02, "O": 0.53, "Hf": 0.29, "C": 0.05, "Y": 0.11}, "threshold_shift_V": -0.842, "largest_force_left_eV_per_angstrom": 0.102, "dopants": {"C": {"effective_coordination_number": 2.46, "oxygen_bond_angstrom": 1.222, "share_of_its_oxygens_on_Si": 0.0, "share_of_its_oxygens_on_Hf": 0.4}, "Y": {"effective_coordination_number": 5.13, "oxygen_bond_angstrom": 2.236, "share_of_its_oxygens_on_Si": 0.06, "share_of_its_oxygens_on_Hf": 0.83}}, "Si_O_Si_bridges": 47, "oxygens_on_one_Si": 2, "O_O_bonds": 0}, "structure_from_the_learned_potentials": {"cell_angstrom": [10.5, 10.5, 30.0], "elements": "Si Si Si Si O Si O O O O O O O O Si O Si O O O O Si Si O Si O Si Si O Si O Si O O Si O O Si Si O Si O O O Si O Si O O O O O O O O Si O O O Si O O O O O O Si O O O Si O O O O Hf Hf Hf O O Hf O Hf O Hf O O Hf O O Hf Hf O O Hf Hf O O Hf Hf O O O O Hf O O Hf O Hf O O Hf O O O O O O O Hf O O O O Hf Hf O O O O O Hf Hf O O O O O O O O Hf Hf C O O Y O O O O O Y O Y C O C O Y O O O C O", "tags": "1011010101001010100110011001000000101001000111001101111100101101010111101222222221111221111221211111112211122121212122121112112122111222121222221111111111111111111111", "positions_angstrom": [[5.38, 9.838, 12.912], [0.029, 0.477, 6.32], [4.32, 1.178, 10.985], [1.407, 1.068, 9.987], [0.359, 4.674, 5.681], [9.322, 2.5, 11.087], [9.82, 3.483, 7.703], [8.631, 1.168, 11.774], [0.684, 6.24, 7.89], [6.826, 9.682, 12.064], [0.181, 1.954, 5.668], [3.672, 9.9, 7.972], [10.012, 4.476, 14.46], [10.15, 7.222, 5.692], [4.463, 3.879, 9.626], [7.643, 7.976, 5.77], [10.317, 6.214, 9.262], [6.54, 6.491, 7.568], [8.519, 3.264, 5.4], [4.964, 0.008, 10.052], [1.38, 8.322, 12.22], [5.299, 6.483, 8.58], [2.772, 0.63, 7.371], [8.475, 3.653, 17.188], [8.275, 10.09, 11.448], [7.267, 3.893, 7.622], [9.726, 9.904, 8.841], [2.068, 5.144, 11.146], [4.418, 3.445, 8.071], [9.18, 8.419, 6.196], [9.658, 9.838, 5.521], [4.358, 3.107, 6.501], [4.987, 6.878, 5.489], [2.139, 1.494, 8.599], [10.338, 4.829, 12.93], [1.559, 10.446, 6.528], [5.804, 9.909, 14.447], [0.732, 6.16, 6.26], [6.57, 6.749, 5.98], [5.25, 7.991, 9.192], [3.713, 6.039, 6.152], [9.44, 8.628, 7.815], [3.912, 6.239, 7.756], [4.958, 2.594, 10.501], [4.244, 9.252, 9.331], [2.977, 6.457, 11.492], [8.556, 4.02, 8.577], [9.779, 0.637, 7.765], [4.792, 0.81, 12.484], [6.09, 1.854, 16.19], [2.232, 6.563, 5.759], [0.307, 2.11, 10.54], [5.365, 5.258, 9.669], [9.348, 9.065, 12.176], [8.404, 3.053, 9.861], [10.364, 7.828, 11.817], [7.074, 5.351, 5.329], [8.817, 5.601, 8.9], [9.443, 3.753, 12.09], [9.993, 3.36, 6.092], [0.737, 5.293, 10.226], [2.681, 1.06, 11.006], [3.708, 4.437, 5.804], [0.596, 10.152, 9.722], [3.584, 1.677, 6.412], [1.433, 4.588, 12.548], [7.146, 3.866, 5.998], [3.021, 4.16, 10.306], [2.989, 8.734, 10.205], [8.444, 9.945, 9.838], [2.914, 8.078, 11.683], [5.812, 2.971, 5.767], [0.681, 5.783, 21.028], [0.74, 6.693, 24.618], [7.744, 6.693, 24.611], [4.243, 0.074, 23.14], [5.992, 2.739, 24.241], [7.743, 0.076, 23.142], [5.993, 4.209, 22.848], [9.495, 6.738, 22.655], [9.492, 2.738, 24.247], [4.149, 8.014, 20.283], [2.683, 1.515, 20.524], [7.81, 8.125, 20.571], [9.81, 3.102, 15.883], [5.994, 6.737, 22.655], [9.494, 4.21, 22.857], [8.401, 4.226, 19.095], [4.059, 7.546, 16.905], [6.039, 6.997, 14.9], [5.694, 6.515, 17.108], [7.743, 5.324, 23.138], [7.739, 3.886, 24.668], [0.741, 8.353, 20.873], [0.743, 5.326, 23.143], [5.975, 1.33, 20.5], [4.116, 5.432, 21.008], [9.482, 0.373, 19.038], [9.549, 6.942, 20.512], [9.356, 1.664, 20.56], [2.447, 0.305, 18.94], [7.938, 5.462, 20.854], [2.49, 1.49, 22.658], [2.492, 9.462, 22.857], [7.822, 9.528, 19.144], [0.748, 0.624, 20.958], [3.611, 2.872, 14.304], [0.741, 0.076, 23.144], [5.995, 1.486, 22.658], [3.668, 4.282, 19.375], [2.489, 6.74, 22.66], [8.985, 1.526, 15.176], [4.243, 5.325, 23.139], [2.476, 5.831, 18.927], [4.244, 6.691, 24.614], [7.665, 6.329, 16.197], [9.492, 9.461, 22.852], [4.244, 3.884, 24.666], [4.271, 0.287, 21.076], [5.994, 9.458, 22.851], [2.348, 7.024, 20.536], [2.153, 3.309, 20.149], [9.957, 3.305, 19.7], [0.742, 1.444, 24.618], [7.772, 0.268, 20.994], [9.168, 7.54, 17.08], [2.493, 2.738, 24.244], [0.314, 7.646, 16.199], [7.741, 9.135, 24.668], [0.74, 9.136, 24.669], [4.548, 2.486, 19.771], [7.485, 2.654, 20.073], [0.741, 9.706, 19.385], [2.492, 7.989, 24.245], [4.243, 9.133, 24.668], [0.743, 3.886, 24.671], [9.699, 8.395, 18.864], [7.743, 1.444, 24.617], [9.201, 6.052, 18.586], [4.242, 1.442, 24.613], [2.493, 4.211, 22.855], [9.492, 1.489, 22.661], [5.993, 7.987, 24.241], [9.492, 7.988, 24.241], [2.644, 2.271, 14.089], [6.36, 7.859, 18.352], [3.01, 3.596, 17.388], [7.795, 10.252, 15.135], [10.009, 6.416, 12.577], [6.054, 0.029, 18.947], [1.665, 1.679, 13.903], [4.187, 8.712, 12.529], [10.179, 7.564, 10.19], [4.134, 9.249, 18.589], [1.145, 2.496, 16.761], [5.997, 6.757, 20.418], [1.808, 3.588, 16.962], [8.123, 7.92, 14.719], [7.26, 7.112, 15.149], [5.702, 4.121, 15.931], [2.033, 6.761, 17.044], [1.191, 4.672, 16.644], [2.019, 8.308, 18.627], [8.156, 9.329, 17.044], [5.903, 2.987, 16.064], [5.541, 5.225, 18.603]]}, "structure_after_r2SCAN": {"cell_angstrom": [10.5, 10.5, 30.0], "elements": "Si Si Si Si O Si O O O O O O O O Si O Si O O O O Si Si O Si O Si Si O Si O Si O O Si O O Si Si O Si O O O Si O Si O O O O O O O O Si O O O Si O O O O O O Si O O O Si O O O O Hf Hf Hf O O Hf O Hf O Hf O O Hf O O Hf Hf O O Hf Hf O O Hf Hf O O O O Hf O O Hf O Hf O O Hf O O O O O O O Hf O O O O Hf Hf O O O O O Hf Hf O O O O O O O O Hf Hf C O O Y O O O O O Y O Y C O C O Y O O O C O", "tags": "1011010101001010100110011001000000101001000111001101111100101101010111101222222221111221111221211111112211122121212122121112112122111222121222221111111111111111111111", "positions_angstrom": [[5.395, 9.835, 12.907], [0.029, 0.477, 6.32], [4.316, 1.176, 10.994], [1.405, 1.07, 9.987], [0.359, 4.674, 5.681], [9.324, 2.504, 11.078], [9.82, 3.483, 7.703], [8.642, 1.17, 11.76], [0.684, 6.24, 7.89], [6.82, 9.696, 12.021], [0.181, 1.954, 5.668], [3.672, 9.9, 7.972], [10.014, 4.457, 14.436], [10.15, 7.222, 5.692], [4.464, 3.88, 9.624], [7.643, 7.976, 5.77], [10.318, 6.213, 9.26], [6.54, 6.491, 7.568], [8.519, 3.264, 5.4], [4.955, 0.007, 10.057], [1.377, 8.335, 12.222], [5.299, 6.483, 8.58], [2.772, 0.63, 7.371], [8.484, 3.577, 17.115], [8.275, 10.096, 11.432], [7.267, 3.893, 7.622], [9.726, 9.904, 8.841], [2.067, 5.151, 11.137], [4.418, 3.445, 8.071], [9.18, 8.419, 6.196], [9.658, 9.838, 5.521], [4.358, 3.107, 6.501], [4.987, 6.878, 5.489], [2.139, 1.494, 8.599], [10.335, 4.834, 12.918], [1.559, 10.446, 6.528], [5.872, 9.9, 14.419], [0.732, 6.16, 6.26], [6.57, 6.749, 5.98], [5.244, 7.991, 9.193], [3.713, 6.039, 6.152], [9.44, 8.628, 7.815], [3.912, 6.239, 7.756], [4.945, 2.595, 10.505], [4.239, 9.252, 9.333], [2.965, 6.469, 11.488], [8.556, 4.02, 8.577], [9.779, 0.637, 7.765], [4.786, 0.805, 12.49], [6.033, 1.994, 16.037], [2.232, 6.563, 5.759], [0.308, 2.118, 10.528], [5.373, 5.255, 9.665], [9.346, 9.071, 12.155], [8.397, 3.047, 9.853], [10.365, 7.834, 11.812], [7.074, 5.351, 5.329], [8.817, 5.601, 8.9], [9.443, 3.77, 12.062], [9.993, 3.36, 6.092], [0.735, 5.287, 10.218], [2.676, 1.057, 11.009], [3.708, 4.437, 5.804], [0.593, 10.154, 9.723], [3.584, 1.677, 6.412], [1.43, 4.597, 12.537], [7.146, 3.866, 5.998], [3.022, 4.173, 10.298], [2.98, 8.738, 10.203], [8.44, 9.95, 9.825], [2.91, 8.089, 11.685], [5.812, 2.971, 5.767], [0.767, 5.691, 20.92], [0.833, 6.61, 24.528], [7.837, 6.609, 24.52], [4.336, -0.01, 23.05], [6.086, 2.655, 24.15], [7.836, -0.008, 23.052], [6.086, 4.126, 22.758], [9.588, 6.654, 22.565], [9.585, 2.655, 24.157], [4.24, 7.902, 20.2], [2.776, 1.414, 20.434], [7.901, 8.03, 20.501], [9.855, 3.058, 15.851], [6.087, 6.653, 22.565], [9.586, 4.126, 22.766], [8.459, 4.127, 19.039], [4.152, 7.44, 16.852], [6.12, 6.966, 14.8], [5.798, 6.431, 17.022], [7.836, 5.24, 23.047], [7.832, 3.803, 24.578], [0.836, 8.267, 20.797], [0.836, 5.242, 23.053], [6.059, 1.225, 20.408], [4.213, 5.322, 20.906], [9.569, 0.268, 18.945], [9.638, 6.851, 20.432], [9.443, 1.559, 20.465], [2.531, 0.188, 18.854], [8.026, 5.365, 20.77], [2.582, 1.406, 22.568], [2.585, 9.378, 22.766], [7.899, 9.419, 19.065], [0.837, 0.532, 20.86], [3.373, 2.892, 14.193], [0.834, -0.007, 23.053], [6.088, 1.403, 22.567], [3.773, 4.174, 19.281], [2.582, 6.657, 22.569], [9.058, 1.468, 15.142], [4.336, 5.241, 23.049], [2.574, 5.713, 18.827], [4.338, 6.607, 24.523], [7.747, 6.264, 16.079], [9.585, 9.377, 22.761], [4.337, 3.8, 24.576], [4.363, 0.184, 20.981], [6.087, 9.375, 22.761], [2.435, 6.916, 20.436], [2.265, 3.218, 20.081], [10.032, 3.189, 19.574], [0.835, 1.36, 24.528], [7.859, 0.167, 20.893], [9.256, 7.427, 17.015], [2.586, 2.654, 24.153], [0.399, 7.541, 16.137], [7.834, 9.051, 24.578], [0.833, 9.052, 24.578], [4.641, 2.367, 19.643], [7.569, 2.561, 20.019], [0.825, 9.6, 19.302], [2.584, 7.905, 24.154], [4.336, 9.05, 24.577], [0.836, 3.803, 24.58], [9.785, 8.288, 18.787], [7.836, 1.36, 24.527], [9.274, 5.947, 18.502], [4.335, 1.358, 24.522], [2.586, 4.127, 22.764], [9.585, 1.406, 22.571], [6.086, 7.903, 24.15], [9.585, 7.904, 24.151], [2.405, 2.303, 13.944], [6.486, 7.756, 18.277], [3.071, 3.476, 17.292], [7.902, 10.178, 15.071], [10.016, 6.421, 12.564], [6.14, -0.074, 18.855], [1.424, 1.725, 13.712], [4.187, 8.717, 12.525], [10.191, 7.568, 10.182], [4.211, 9.155, 18.524], [1.212, 2.352, 16.663], [6.085, 6.653, 20.333], [1.868, 3.449, 16.88], [8.203, 7.872, 14.607], [7.341, 7.065, 15.047], [5.616, 4.259, 15.77], [2.131, 6.64, 16.954], [1.22, 4.531, 16.588], [2.101, 8.177, 18.556], [8.26, 9.233, 16.954], [5.837, 3.124, 15.921], [5.652, 5.126, 18.503]]}, "run_times": ["melt and quench of 2 cells with the learned potential PET-MAD, 64 runs (166 atoms): 2,106 to 6,745 s each on 4 vCPUs (AMD EPYC, Intel Xeon).", "r²SCAN relaxation, 125 runs (166 atoms): 161 to 999 s each on 16 vCPUs (AMD EPYC, Intel Xeon).", "HSE06 single point, 4 runs (166 atoms): 435 to 1,223 s each on 16 vCPUs (AMD EPYC, Intel Xeon)."]}